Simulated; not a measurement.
{"material": "amorphous Ge₄₄Se₄₄Te₁₂", "nominal_atomic_percent": {"Ge": 44.0, "Se": 44.0, "Te": 12.0}, "how_its_cells_were_made": "A learned potential (a NEP) cooled 6 melts of about 100 atoms (starting temperature 1200 K) at 0.7 K/ps, under 0.3 GPa, and another, PET-MAD, annealed them. VASP, in r²SCAN+rVV10 without spin, then relaxed each glass's atoms and volume at 0 K. The melts were cooled under a load, which was chosen to bring six trial glasses near their measured densities. So fast a quench leaves more disorder than a real glass has, and the composition may really crystallise or unmix.", "cell": "Number 2 of 6. One cell's values scatter about the glass's.", "atoms_in_the_cell": {"Ge": 44, "Se": 44, "Te": 12}, "structure": {"method": "A learned potential's quench, last relaxed in r²SCAN+rVV10 by our DFT code.", "cubic_cell_side_angstrom": 14.132, "positions_angstrom": {"Ge": [[7.21, 11.19, 0.03], [12.43, 6.78, 4.13], [7.04, 2.65, 0.08], [5.78, 5.86, 1.01], [9.58, 11.46, 10.18], [8.64, 9.2, 9.75], [12.69, 12.58, 12.56], [9.1, 13.62, 3.89], [13.5, 9.15, 13.38], [4.91, 9.13, 2.22], [0.81, 6.23, 7.4], [5.63, 14.04, 12.66], [1.39, 3.06, 9.47], [10.14, 10.86, 6.51], [0.33, 0.69, 5.37], [3.8, 6.16, 3.87], [12.29, 13.32, 2.42], [3.64, 12.52, 9.84], [0.02, 11.84, 3.56], [11.32, 6.22, 8.0], [9.49, 7.23, 6.53], [13.34, 2.99, 2.73], [7.97, 5.4, 12.45], [5.22, 1.99, 7.77], [7.62, 13.05, 9.65], [0.32, 3.38, 12.94], [10.51, 2.22, 12.09], [2.56, 10.03, 2.94], [3.21, 13.14, 4.68], [12.78, 6.33, 0.31], [4.69, 2.98, 2.94], [9.51, 13.07, 13.93], [8.75, 12.92, 6.33], [2.82, 7.62, 8.17], [1.14, 10.56, 10.19], [1.05, 13.92, 11.96], [5.68, 5.59, 7.03], [5.54, 13.99, 1.96], [6.68, 8.88, 13.14], [8.53, 2.02, 8.09], [1.08, 6.41, 11.45], [11.63, 9.96, 4.65], [0.03, 4.2, 6.1], [8.23, 5.8, 9.9]], "Se": [[2.32, 4.32, 12.23], [7.19, 2.25, 6.2], [10.1, 7.9, 4.23], [5.0, 7.85, 7.17], [11.38, 8.17, 13.93], [2.83, 11.02, 11.74], [6.06, 12.04, 11.13], [4.6, 8.02, 14.09], [2.46, 0.18, 6.54], [8.89, 0.38, 12.05], [3.67, 10.85, 4.99], [13.86, 1.87, 11.14], [10.18, 7.47, 10.27], [10.35, 11.08, 12.4], [0.71, 7.54, 0.44], [6.87, 1.3, 9.71], [13.8, 11.24, 0.2], [1.76, 13.56, 2.87], [11.87, 0.11, 0.13], [4.04, 4.54, 5.63], [6.71, 12.45, 7.46], [7.88, 0.46, 1.96], [1.14, 3.86, 4.03], [3.49, 4.96, 1.78], [5.39, 4.26, 8.96], [6.99, 4.04, 2.22], [13.9, 2.26, 7.49], [5.38, 14.06, 4.3], [11.94, 5.1, 2.12], [5.72, 4.57, 12.94], [12.62, 4.87, 12.58], [7.89, 5.47, 6.1], [8.31, 9.27, 7.26], [3.23, 7.09, 10.39], [0.72, 2.33, 0.87], [4.31, 1.58, 0.89], [7.1, 10.13, 2.24], [5.91, 7.21, 3.41], [13.37, 12.54, 5.75], [14.1, 5.2, 9.43], [13.48, 9.16, 10.98], [9.33, 3.84, 13.69], [8.03, 7.11, 0.09], [10.09, 0.29, 7.66]], "Te": [[11.06, 1.21, 3.71], [3.52, 0.82, 11.2], [6.32, 8.3, 10.57], [4.64, 12.11, 0.32], [2.05, 10.08, 7.8], [13.07, 8.07, 7.13], [10.27, 11.51, 2.71], [1.83, 7.72, 4.21], [11.6, 11.34, 8.62], [11.64, 4.59, 5.56], [0.63, 13.03, 9.46], [10.06, 3.59, 9.59]]}}, "density": {"method": "The volume that VASP's r²SCAN+rVV10 gave after the learned potential's quench.", "known_error": "It was about 4% under the measured density in 32 chalcogenide glasses and films.", "g_per_cm3": 4.83}, "thermal_conductivity": {"method": "Calculated by the harmonic theory of Allen and Feldman, in r²SCAN+rVV10 without spin, by our plane-wave PAW DFT code. That relaxed the cell's atoms again at its volume, to 0.003 eV/Å, and found its force constants by perturbation theory, at 300 eV and Γ. They were interpolated to 4×4×4 wavevectors. The long-ranged forces of the Born charges are left out in this cell, where the filled and empty levels at that k-point, which may be a defect's, lie within 0.5 eV, and the levels there are smeared by 0.05 eV. A mode's diffusivity sums its couplings to the others by the heat flux, and we gave that sum's delta function a Gaussian's standard deviation of 0.39 meV, which is four spacings of the lower half of the modes. The modes have Bose–Einstein statistics, and the structure is frozen at every temperature. Anharmonicity, the long free paths of sound waves, any electrons' heat and a film's interfaces are left out.", "known_error": "It usually reads low, and it failed its check on changes. For about 35 chalcogenide glasses and films at room temperature, it gave a median of about 0.75 of the measured value, and 0.6 to 1.15 for eight in ten. Most bulk selenides read about 0.7, as did Ge₂Sb₂Te₅, the best-measured film, while one laboratory's films and two Te-rich glasses mostly read high. It followed the changes among bulk Ge–Ga–Se glasses, but among like tellurides it did worse than assuming none. Other temperatures are unchecked, and many such glasses soften or crystallise below 600 K.", "at_300_k_w_per_m_k": 0.182, "along_x_y_and_z_at_300_k_w_per_m_k": [0.14, 0.219, 0.187], "by_temperature_w_per_m_k": {"100 K": 0.165, "150 K": 0.175, "200 K": 0.179, "250 K": 0.181, "300 K": 0.182, "400 K": 0.183, "500 K": 0.184, "600 K": 0.184}}, "run_times": ["r²SCAN+rVV10 relaxation, perturbation theory and Allen–Feldman sums in our DFT code (100 atoms): 935 s on 16 vCPUs (AMD EPYC)."]}